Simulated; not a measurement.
{"formula": "PdGa3", "space_group": "Pnma", "property": "electric field gradients and quadrupole couplings", "method": {"name": "r²SCAN", "program": "our DFT code", "known_error": "In our tests on 74 crystals, 83 quadrupole couplings of various elements lay typically 10% from the measured ones, and within 25% four times in five, though small ones can be far off."}, "notes": ["The gradients are for atoms at rest. Vzz is the tensor's principal value of largest size. A coupling is the size of eQVzz/h, for the isotope's tabulated quadrupole moment Q (Stone, IAEA, INDC(NDS)-0833, 2021). A site's number counts its element's sites in the structure's order.", "The gradient at Pd is what is left of large parts that cancel. In our repeats of gradients over 0.3 × 10²¹ V/m² that passed our other checks, our DFT code's and VASP's sizes differed by over a quarter at 3 of 36 sites of Pd and 12 of 55 of Pt."], "caution": "Some of these results are doubtful; see the notes after them.", "structure": {"cell": {"a": 6.513, "b": 7.962, "c": 5.108}, "sites": [["Pd", "4c", 0.1456, 0.25, 0.0663], ["Ga", "4c", 0.5457, 0.25, 0.9319], ["Ga", "8d", 0.1642, 0.5323, 0.8343]], "relaxed_in": "r²SCAN", "starting_structure": "a guess, made by putting other elements into a known structure and scaling its cell"}, "values": {"sites": {"Pd": {"Vzz_1e21_V_per_m2": 2.33, "asymmetry": 0.01, "isotope": "105Pd", "quadrupole_coupling_size_MHz": 37.1, "highest_NQR_line_MHz": 11.1}, "Ga1": {"Vzz_1e21_V_per_m2": -3.5, "asymmetry": 0.74, "Vzz_axis": "along c", "isotope": "69Ga", "quadrupole_coupling_size_MHz": 14.5, "highest_NQR_line_MHz": 7.86}, "Ga2": {"Vzz_1e21_V_per_m2": -6.38, "asymmetry": 0.7, "Vzz_axis": "at 14° to its shortest bond (to Pd)", "isotope": "69Ga", "quadrupole_coupling_size_MHz": 26.4, "highest_NQR_line_MHz": 14.2}}}, "ground_state": {"method": "r²SCAN", "program": "our DFT code", "energy_above_hull_meV_per_atom": 58, "magnetic_order": "none"}, "notes_on_the_results": {"notes": ["By Löwdin's projections, Ga1's p orbital along the axis of Vzz holds 0.72 electrons, and the two across it 0.63 each on average; Ga2's p orbital along the axis of Vzz holds 0.76 electrons, and the two across it 0.64 each on average. These counts move charge from anions to cations, so they compare only between sites with like neighbours, and to about 0.03 electron. In our tests an imbalance of under 0.2 electron followed the gradient poorly.", "At Pd, a coarser mesh of k-points may change the gradient by up to a quarter, or by 0.04 × 10²¹ V/m² where it is small.", "The remaining notes are on the crystal's structure and ground state.", "Another structure of this formula, one from Alexandria in space group Cmcm, lies 25 meV per atom below the crystal."]}, "run_times": {"this_property": ["Our DFT code, r²SCAN single point with electric field gradients, 2 runs (16 atoms): 9 s (350 k-points) and 28 s (756 k-points) on 16 vCPUs.", "Our DFT code, r²SCAN single point (16 atoms, 350 k-points): 22 s on 16 vCPUs (Intel Xeon).", "Together these used 16 vCPU-minutes."]}}